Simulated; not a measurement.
{"formula": "Ca4Ag2Au5", "space_group": "P2/m", "property": "relaxed structure and formation energy", "method": {"name": "r²SCAN", "program": "dft", "known_error": "On alloys and other crystals with few anions or none in our tests, it missed measured formation enthalpies by 0.05 eV per atom and volumes by 1.5% on average. Its competing phases and elements may have used any of our builds. Put on one zero, their energies agreed within 0.13 meV per atom in nine of ten, but about one magnetic run in fifty ended in another state."}, "notes": ["The values with spin–orbit coupling rest on a further run, with no atom moved. All the others leave it out.", "The hull is built from a list of measured and predicted phases of these elements, in the same method. Most of those were relaxed by a learned potential and then loosely by DFT, which in a few left the potential's cell as it was.", "In our tests the cohesive energies of 22 transition metals missed by 0.4 eV per atom on average, and a compound carries its elements' errors in proportion.", "The states at the Fermi level are averaged over about 0.1 eV.", "A label such as Ca1 counts that element's sites, in the structure's order.", "The formation energy is relative to fcc Ca, fcc Ag and fcc Au.", "Our list of phases has no other structure of this formula, so none was compared."], "structure": {"cell": {"a": 7.551, "b": 3.975, "c": 8.538, "beta": 90.11}, "sites": [["Ca", "2m", 0.2364, 0, 0.6215], ["Ca", "2m", 0.2685, 0, 0.1272], ["Ag", "2n", 0.418, 0.5, 0.3649], ["Au", "1b", 0, 0.5, 0], ["Au", "2n", 0.0597, 0.5, 0.3423], ["Au", "2n", 0.3587, 0.5, 0.8807]], "relaxed_in": "r²SCAN", "before_relaxation": {"source": "a calculated one from the Alexandria database", "space_group": "P2/m", "cell": {"a": 7.484, "b": 4.13, "c": 8.533, "beta": 92.27}, "sites": [["Ca", "2m", 0.2418, 0, 0.6101], ["Ca", "2m", 0.2696, 0, 0.1232], ["Ag", "2n", 0.4143, 0.5, 0.3611], ["Au", "1b", 0, 0.5, 0], ["Au", "2n", 0.0467, 0.5, 0.3373], ["Au", "2n", 0.3536, 0.5, 0.8771]]}}, "values": {"formation_energy_eV_per_atom": -0.616, "energy_above_hull_meV_per_atom": 68, "cohesive_energy_eV_per_atom": 3.45, "band_gap_eV": 0.0, "states_at_fermi_level_per_eV_per_atom": 0.32, "unenhanced_sommerfeld_coefficient_mJ_per_K2_per_mol_of_atoms": 0.76, "density_g_per_cm3": 8.82, "volume_Å3_per_atom": 23.29, "magnetic_order": "none", "formation_energy_with_spin_orbit_eV_per_atom": -0.614, "band_gap_with_spin_orbit_eV": 0.0, "states_at_fermi_level_with_spin_orbit_per_eV_per_atom": 0.33, "dimensions_of_bonding": 3, "is_polar": false, "nearest_neighbours_Å": {"Ag–Ag": 2.62, "Ag–Au": 2.69, "Au–Au": 2.84, "Ca–Au": 2.97}, "neighbours": {"Ca1": "6 Au (2 at 3.01, 2 at 3.11 and 2 at 3.38 Å) and 4 Ag (2 at 3.26 and 2 at 3.28 Å)", "Ca2": "8 Au at 2.97 to 3.45 Å and 2 Ag at 3.06 Å", "Ag": "1 Ag at 2.62 Å, 2 Au at 2.69 and 2.71 Å and 6 Ca (2 at 3.06, 2 at 3.26 and 2 at 3.28 Å)", "Au1": "4 Au (2 at 2.90 and 2 at 2.96 Å) and 4 Ca at 3.04 Å", "Au2": "1 Ag at 2.71 Å, 2 Au at 2.84 and 2.96 Å and 6 Ca (2 at 3.01, 2 at 3.13 and 2 at 3.38 Å)", "Au3": "1 Ag at 2.69 Å, 2 Au at 2.90 and 2.95 Å and 6 Ca (2 at 2.97, 2 at 3.11 and 2 at 3.45 Å)"}, "shortest_distances_of_other_pairs_Å": {"Ca–Ca": 3.97}, "lowest_mixture_of_other_formulas": [{"formula": "CaAgAu", "space_group": "Pnma", "share_of_atoms": 0.545, "formation_energy_eV_per_atom": -0.579, "structure_is_by_analogy": true}, {"formula": "Ca7Au10", "space_group": "Cmce", "share_of_atoms": 0.309, "formation_energy_eV_per_atom": -0.817, "structure_is_by_analogy": true}, {"formula": "Ca3Au5", "space_group": "P-62m", "share_of_atoms": 0.145, "formation_energy_eV_per_atom": -0.8, "structure_is_from": "Alexandria"}], "energy_above_that_mixture_meV_per_atom": 68}, "notes_on_the_results": {"notes": ["DFT reaches this structure both by itself and after a learned potential has taken the relaxation's first steps. No distortion of lower symmetry was looked for, except any that an order of spins or orbitals brings, so the crystal may be unstable against one.", "No lower state came from starting with parallel spins."]}, "run_times": {"relaxation_and_ground_state": ["The learned potential PET-MAD, first guess at the structure, which DFT may not use (11 atoms): 15 s on 4 vCPUs (AMD EPYC).", "r²SCAN single point, 3 runs (11 atoms): from 14 s (126 k-points, light settings) to 19 s (36 k-points, spin-polarised) on 4 vCPUs (Intel Xeon), summing to 52 s.", "r²SCAN single point, 3 runs (11 atoms): from 7 s (126 k-points, spin-polarised, light settings) to 21 s (336 k-points) on 16 vCPUs, summing to 40 s.", "r²SCAN relaxation, 4 runs (11 atoms): from 9 s (60 k-points, 8 steps) to 28 s (150 k-points, 6 steps) on 16 vCPUs, summing to 87 s.", "r²SCAN single point with band energies (11 atoms, 192 k-points, bands at 255 k-points): 24 s on 16 vCPUs (Intel Xeon).", "r²SCAN single point with density of states (11 atoms, 72 k-points, 576-point k-mesh for the density of states): 23 s on 16 vCPUs (Intel Xeon).", "r²SCAN+SOC single point with density of states (11 atoms, 72 k-points, 576-point k-mesh for the density of states): 89 s on 16 vCPUs (Intel Xeon).", "Together these used 75 vCPU-minutes."]}}